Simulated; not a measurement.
{"title": "Selective deposition: binding and first reactions of HBpin [pinacolborane] on amorphous HfO₂ with 6.7 OH per nm²", "notation": "A star marks what is bound to the surface. pin is pinacolato.", "series": [{"series": "Selective deposition: HBpin [pinacolborane] on each surface", "what_changes": "the surface"}, {"series": "Selective deposition: each inhibitor on amorphous HfO₂ with 6.7 OH per nm²", "what_changes": "the inhibitor"}], "method": {"slab": "The slab was cut from a glass that the learned potential PET-MAD-S 1.6 quenched from the melt, and that r²SCAN+rVV10 relaxed to zero stress. Its lower part is held, and carries three split water molecules. That potential placed the water, and annealed the slab, and r²SCAN+rVV10 then chose among several forms. For this record DFT relaxed all but the 49 held atoms of the slab's 105 (Hf₂₈H₁₄O₆₃), in a periodic cell of 11.05 by 10.82 Å at 92° (1.19 nm²) that is 32.5 Å high.", "dft": "Plane-wave PAW DFT, with a cutoff of 540 eV (around which the plane waves fade out), the Γ point alone, Gaussian smearing of 0.01 eV and a dipole correction. Each gas is one molecule in a box, at the same cutoff. Structures were converged on r²SCAN+rVV10's own forces, to 0.03 eV/Å unless a doubt says otherwise, by our optimiser, in which a learned potential only chooses the next point. Each energy is then a single point with a search for lower electronic states, magnetic ones included. The values in HSE06-D3(BJ), optB88-vdW, rev-vdW-DF2 and ωB97M-V are such single points on r²SCAN+rVV10's structures, and not those methods' own minima or saddles.", "search_for_poses": "Poses of the whole molecule were proposed by the learned potential PET-MAD-S 1.6.0 and another learned potential, from 240 starts and by brief heating. DFT relaxed 6 of the lowest. The bound state is the lowest that stayed whole, of those and of the reactions' own starts, and a lower one may exist.", "search_for_reactions": "The sorts of reaction were chosen by rule, from the molecule's groups and the face's sites. Each was searched with the potential PET-MAD (PET-MAD-S 1.6, learned from r²SCAN without spin), with D3(BJ) added, from many docked starts at a few sites of each kind and from the lowest poses, by climbing from half-made bonds and by driving them. A second search with a learned potential proposed further paths. DFT followed the likeliest paths of the likeliest sorts, going by their tops and by how firmly their products are held. A product is its own path's, and a lower one may lie at another site. A saddle has a negative curvature in DFT, and was followed down on both sides. No barrier was searched for between the gas, the bound state and a path's own start. A lower path, or another reaction altogether, may exist.", "warnings": "The optimiser's points go through the program's interface for dynamics, which can warn of a trajectory's energy whenever the search jumps to an unrelated structure. A real change of electronic state at a given structure shows against its single point, and is then listed as a doubt.", "states": "All of these are r²SCAN+rVV10's, unless a key names another method. An atom's number is its place in the cell, and a bonded neighbour is any atom within about 1.3 times the sum of the covalent radii, which at a saddle can be a mere contact. Energies count from the surface before the step, with any arriving gas far away. An imaginary wavenumber is from DFT's curvature along a direction that the optimiser's model gave, so its size is a lower limit. A slab's gap and edges are those of the whole thin slab at its k-points, surface states and underside included, so they aren't the material's own. Where a molecule has no bound empty level, its LUMO is a state of its box. The dipole is the whole cell's, and is positive where its positive end is on top. Lists of vibrations hold the other atoms still, and so can give a smaller imaginary one. Positions are those of the molecule and the atoms that hold it, with the vacuum along +z."}, "known_errors": ["This method's transition states missed our check against measurements: r²SCAN+rVV10 put 18 of 19, mostly of small molecules on silicon and metals, lower against the gas than experiments do, and was off by 0.38 eV on average (76% of their mean size, or 3.7 decades in a rate at 250 °C), and rev-vdW-DF2 by 0.30 eV (59%). A second check judged r²SCAN+rVV10's mean errors by pass marks that we fixed beforehand. Its measurements are mostly of small molecules, and its desorptions mostly of weakly bound ones, near 200 K. The 55 free-energy barriers to desorption from metals were 22% off, mostly too high, which passes, but is no better than guessing one value for all (rev-vdW-DF2 was 30% off, mostly too low, and misses). Without Au and Ag r²SCAN+rVV10's error is 32%, which would miss. The 31 on bare oxides and graphite were 18% off, which passes (rev-vdW-DF2 was 29% off, and misses). The 20 prefactors of desorption were 1.5 decades off, mostly too high, which only just passes, but is no better than guessing one value for all. The 16 free-energy barriers to a first reaction on metals were 26% off, mostly too low, which misses (rev-vdW-DF2 was 26% off, mostly too low, and misses). The 14 free-energy barriers to a layer's decomposition on metals were 51% off, mostly too high, which misses, and is no better than guessing one value for all (rev-vdW-DF2 was 50% off, and misses). The worst was four times too high, in a perfect layer that left its fragments no free site, and 3 more layers gave no value. The 10 chances that a precursor reacts at a collision were 4.2 decades off, too high in 8, which misses, and is no better than guessing one value for all (rev-vdW-DF2 was 4.0 decades off, too high in 8, and misses). About half of those references are our estimates from the dose that saturates a face, whereas the calculation is for its best site. The 12 chances that H₂ or CH₄ reacts at a collision with a metal were 1.6 decades off, too high in 12, which passes (rev-vdW-DF2 was 1.0 decades off, too high in 10, and passes). The 43 full layers' densities were 27% off, which misses. On metals the outcome was right for 42 of 43 molecules that react on heating, and 18 of 27 that leave whole, which misses. Another 5 of its slowest cases hadn't ended. No rate was checked for a precursor of Mo, Ru or Hf, on a native oxide, or for any precursor on a layer.", "In r²SCAN+rVV10, 39 bound states moved by 0.02 eV on average (1% of the binding), and by 0.2 eV at most. The tops of 34 fastest reactions moved by 0.11 eV (11% of the barrier): four were lower by 0.1 to 0.5 eV, and three were higher, the worst by 0.8 and 1.2 eV. Once a slower reaction's top fell by 0.5 eV, which made it the fastest. Both searches share their potentials and their rules for sites, so they can miss the same path.", "Outside the rates, energies are electronic ones, extrapolated to no smearing, with no zero-point, thermal or entropy terms and no spin–orbit coupling. They hold for this slab and coverage, and the slab's size wasn't varied for this case.", "The face is one ideal slab, without steps, defects or impurities other than any that its description names, and it carries one such molecule in each cell.", "These are calculated steps on ideal slabs, and no forecast of whether or where a film grows, even where the methods agree. A rule that we built on such steps called 22 of 50 published cases of selective deposition rightly (44%), where always saying “no selectivity” gets 25."], "doubts": ["This is one patch of 1.2 nm² of one glass, whose sites differ from each other and from other patches'.", "Some of these results are doubtful; see the notes after them."], "binding": {"value": {"quantity": "adsorption energy, which is negative where it binds. With its sign turned it's the barrier to desorption, if none lies in the way of adsorption", "eV": {"r²SCAN+rVV10": -1.58, "HSE06-D3(BJ)": -1.7, "optB88-vdW": -1.46, "rev-vdW-DF2": -1.28, "ωB97M-V": -1.58}, "agreement": "The slab's 5 methods with dispersion agree on the sign, and span 0.42 eV, or 27% of r²SCAN+rVV10's value."}, "relaxed_poses_above_the_lowest_in_r²SCAN+rVV10_eV": "0.00, 0.00, 0.19, 0.19, 0.30, 0.36. These are the relaxations' own energies, before any search for a lower magnetic state.", "held_by": "1 bond between its B and the face's O, 1 bond between its O and the face's Hf and 1 hydrogen bond between its O and the face's H", "shortest_distances_Å": {"its B to the face's O": 1.43, "its O to the face's Hf": 2.28, "its O to the face's H": 1.69}, "its_most_stretched_bond": "B–O, by 11%", "states": {"the surface alone": {"bonded_neighbours_Å": {"Hf73": "O59 1.95, O63 2.05, O76 2.08, O77 2.09, O66 2.20, O67 2.23", "O77": "H105 0.98, Hf73 2.09, Hf74 2.26"}, "bader_charges_e": {"Hf73": 2.67, "O77": -1.33}, "gap_eV": {"r²SCAN+rVV10": 4.29, "HSE06-D3(BJ)": 5.31}, "band_edges_from_the_vacuum_eV": {"r²SCAN+rVV10": {"highest_filled": -5.69, "lowest_empty": -1.4}, "HSE06-D3(BJ)": {"highest_filled": -6.39, "lowest_empty": -1.07}}, "dipole_e_Å": 0.45}, "the free molecule": {"bonded_neighbours_Å": {"B106": "H107 1.19, O115 1.36, O108 1.36", "O108": "B106 1.36, C109 1.46", "O115": "B106 1.36, C112 1.46"}, "bader_charges_e": {"B106": 2.23, "O108": -1.34, "O115": -1.34}, "homo_lumo_gap_eV": {"r²SCAN+rVV10": 6.58, "HSE06-D3(BJ)": 7.04}}, "the bound molecule": {"bonded_neighbours_Å": {"Hf73": "O59 2.00, O63 2.07, O76 2.08, O77 2.10, O66 2.22, O115 2.28, O67 2.31", "O77": "B106 1.43, Hf73 2.10, Hf74 2.18", "B106": "H107 1.26, O77 1.43, O108 1.46, O115 1.52", "O108": "C109 1.45, B106 1.46", "O115": "C112 1.44, B106 1.52, Hf73 2.28"}, "bader_charges_e": {"Hf73": 2.71, "O77": -1.49, "B106": 2.29, "O108": -1.33, "O115": -1.35, "sum over the atoms from the gas": 0.04}, "gap_eV": {"r²SCAN+rVV10": 4.3, "HSE06-D3(BJ)": 5.22}, "dipole_e_Å": 0.69}}, "vibrations": {"method": "r²SCAN+rVV10, harmonic, with imaginary wavenumbers written as negative", "moving_atoms": "C6H15BO4", "zero_point_energy_less_the_reactants_eV": 0.05, "wavenumbers_per_cm": [3138, 3124, 3121, 3116, 3113, 3100, 3096, 3083, 3071, 3037, 3026, 3023, 3018, 2789, 2138, 1656, 1515, 1498, 1496, 1487, 1476, 1475, 1461, 1455, 1403, 1392, 1378, 1374, 1271, 1255, 1233, 1221, 1181, 1173, 1153, 1064, 1052, 1015, 1004, 1002, 990, 965, 940, 929, 923, 910, 887, 871, 838, 820, 702, 656, 574, 565, 543, 511, 473, 445, 423, 397, 375, 365, 342, 322, 315, 299, 290, 279, 266, 245, 195, 174, 152, 122, 105, 63, 49, 46]}, "positions_Å": "O59 6.99 -0.36 13.53; O63 8.85 1.74 14.27; O66 6.54 1.89 15.11; O67 8.22 -2.12 14.90; Hf73 7.91 0.15 15.22; Hf74 4.94 1.29 16.16; O76 9.93 -0.33 15.33; O77 6.28 -0.40 16.42; B106 6.79 -0.06 17.71; H107 5.93 0.67 18.29; O108 7.25 -1.15 18.56; C109 8.58 -0.87 19.09; C110 8.55 -1.04 20.60; C111 9.55 -1.87 18.48; C112 8.88 0.61 18.62; C113 10.33 0.89 18.28; C114 8.37 1.66 19.60; O115 8.06 0.71 17.43; H116 9.51 -0.76 21.04; H117 8.35 -2.08 20.84; H118 7.76 -0.44 21.05; H119 9.23 -2.89 18.71; H120 9.59 -1.76 17.40; H121 10.56 -1.74 18.87; H122 10.95 0.76 19.17; H123 10.70 0.24 17.48; H124 10.42 1.93 17.95; H125 7.33 1.48 19.89; H126 8.98 1.69 20.50; H127 8.43 2.64 19.11"}, "reactions": [{"sort": "exchange of its H with the face's O–H", "equation": "O–H* + HBpin → O–B(pin)* + H₂", "reacting_bonds": {"where_the_path's_search_began": "at an OH bonded to two Hf, with that group's own hydrogen", "bonds_to_form": ["H99–H107", "B106–O72"], "bonds_to_break": ["O72–H99", "B106–H107"]}, "outcome": "Two saddles were found on the path. The energy with all the products on the surface is that of intermediate 2, which lies below the path's end. The by-product was then taken away and the rest relaxed by DFT, with no saddle for its leaving searched for.", "doubts": ["Some of these results are doubtful; see the notes after them."], "values": [{"quantity": "barrier, from the bound molecule to the highest saddle", "eV": {"r²SCAN+rVV10": 0.98, "HSE06-D3(BJ)": 1.07, "optB88-vdW": 0.89, "rev-vdW-DF2": 0.88, "ωB97M-V": 1.21}, "agreement": "The slab's 5 methods with dispersion span 0.33 eV, or 34% of r²SCAN+rVV10's value."}, {"quantity": "energy of the highest saddle, from the reactants apart", "eV": {"r²SCAN+rVV10": -0.6, "HSE06-D3(BJ)": -0.62, "optB88-vdW": -0.57, "rev-vdW-DF2": -0.39, "ωB97M-V": -0.37}, "agreement": "The slab's 5 methods with dispersion agree on the sign, and span 0.25 eV, or 42% of r²SCAN+rVV10's value."}, {"quantity": "reaction energy with all the products on the surface, from the reactants apart", "eV": {"r²SCAN+rVV10": -1.39, "HSE06-D3(BJ)": -1.42, "optB88-vdW": -1.48, "rev-vdW-DF2": -1.23, "ωB97M-V": -1.35}, "agreement": "The slab's 5 methods with dispersion agree on the sign, and span 0.25 eV, or 18% of r²SCAN+rVV10's value."}, {"quantity": "reaction energy with the by-product in the gas, from the reactants apart", "eV": {"r²SCAN+rVV10": -1.31, "HSE06-D3(BJ)": -1.32, "optB88-vdW": -1.39, "rev-vdW-DF2": -1.16, "ωB97M-V": -1.26}, "agreement": "The slab's 5 methods with dispersion agree on the sign, and span 0.23 eV, or 18% of r²SCAN+rVV10's value."}, {"quantity": "desorption energy of the by-product, which includes the surface's relaxation afterwards, with no barrier searched for", "eV": {"r²SCAN+rVV10": 0.08, "HSE06-D3(BJ)": 0.1, "optB88-vdW": 0.09, "rev-vdW-DF2": 0.07, "ωB97M-V": 0.09}, "agreement": "The slab's 5 methods with dispersion agree on the sign, and span 0.03 eV, about a value near zero."}], "notes": ["Where two minima follow each other on the path, the saddle between them wasn't located. They can differ in conformation or in bonding."], "states": [{"state": "the path's start", "is": "a minimum", "energy_eV": -1.58, "lengths_Å": {"H99–H107": 2.24, "B106–O72": 3.45, "O72–H99": 0.96, "B106–H107": 1.26}, "bonded_neighbours_Å": {"O72": "H99 0.96, Hf55 2.15, Hf74 2.16", "H99": "O72 0.96", "B106": "H107 1.26, O77 1.43, O108 1.46, O115 1.52", "H107": "B106 1.26"}, "bader_charges_e": {"O72": -1.3, "H99": 0.58, "B106": 2.29, "H107": -0.67, "sum over the atoms from the gas": 0.05}, "gap_eV": {"r²SCAN+rVV10": 4.3, "HSE06-D3(BJ)": 5.21}, "dipole_e_Å": 0.7, "other_bonds_since_the_reactants": "Hf73–O115, O77–B106 and O100–H105 formed, and O77–H105 parted"}, {"state": "saddle 1", "is": "a saddle", "energy_eV": -0.6, "lengths_Å": {"H99–H107": 0.9, "B106–O72": 3.31, "O72–H99": 1.38, "B106–H107": 1.55}, "angles_deg": {"O72–H99–H107": 169, "B106–H107–H99": 124, "H99–O72–B106": 28, "H107–B106–O72": 37}, "imaginary_wavenumber_per_cm": 747, "bonded_neighbours_Å": {"O72": "Hf55 2.05, Hf74 2.05", "H99": "H107 0.90", "B106": "O77 1.39, O108 1.40, O115 1.44", "H107": "H99 0.90"}, "bader_charges_e": {"O72": -1.3, "H99": 0.37, "B106": 2.33, "H107": -0.39}, "gap_eV": {"r²SCAN+rVV10": 4.33, "HSE06-D3(BJ)": 5.35}, "dipole_e_Å": 0.64, "other_bonds_since_the_reactants": "Hf73–O115, O77–B106 and O100–H105 formed, and O77–H105 parted"}, {"state": "intermediate 1", "is": "a minimum", "energy_eV": -1.32, "lengths_Å": {"H99–H107": 0.75, "B106–O72": 3.81, "O72–H99": 2.53, "B106–H107": 3.08}, "other_bonds_since_the_reactants": "Hf24–O51, Hf73–O115, O77–B106 and O100–H105 formed, and O51–Hf55 and O77–H105 parted"}, {"state": "intermediate 2", "is": "a minimum", "energy_eV": -1.39, "lengths_Å": {"H99–H107": 0.75, "B106–O72": 3.32, "O72–H99": 2.51, "B106–H107": 4.55}, "other_bonds_since_the_reactants": "Hf24–O51, Hf73–O115, O77–B106 and O100–H105 formed, and O51–Hf55 and O77–H105 parted"}, {"state": "saddle 2", "is": "a saddle", "energy_eV": -0.59, "lengths_Å": {"H99–H107": 0.75, "B106–O72": 1.96, "O72–H99": 2.99, "B106–H107": 4.08}, "angles_deg": {"O72–H99–H107": 131, "B106–H107–H99": 13, "H99–O72–B106": 83, "H107–B106–O72": 60}, "imaginary_wavenumber_per_cm": 220, "bonded_neighbours_Å": {"O72": "Hf74 2.04, Hf55 2.11", "H99": "H107 0.75", "B106": "O108 1.40, O77 1.43, O115 1.44", "H107": "H99 0.75"}, "bader_charges_e": {"O72": -1.35, "H99": 0.04, "B106": 2.39, "H107": -0.05}, "gap_eV": {"r²SCAN+rVV10": 4.24, "HSE06-D3(BJ)": 5.2}, "dipole_e_Å": 0.66, "other_bonds_since_the_reactants": "Hf24–O51, Hf73–O115, O77–B106 and O100–H105 formed, and O77–H105 parted"}, {"state": "the path's end", "is": "a minimum", "energy_eV": -0.81, "lengths_Å": {"H99–H107": 0.75, "B106–O72": 1.51, "O72–H99": 2.92, "B106–H107": 3.93}, "bonded_neighbours_Å": {"O72": "B106 1.51, Hf74 2.10, Hf55 2.21", "H99": "H107 0.75", "B106": "O108 1.43, O115 1.50, O72 1.51, O77 1.54", "H107": "H99 0.75"}, "bader_charges_e": {"O72": -1.49, "H99": 0.04, "B106": 2.42, "H107": -0.05}, "gap_eV": {"r²SCAN+rVV10": 4.24, "HSE06-D3(BJ)": 5.2}, "dipole_e_Å": 0.61, "other_bonds_since_the_reactants": "Hf24–O51, Hf47–O66, Hf73–O115, O77–B106 and O100–H105 formed, and O77–H105 parted"}, {"state": "the leaving gas", "is": "a molecule of H₂", "lengths_Å": {"H99–H107": 0.74}, "bonded_neighbours_Å": {"H99": "H107 0.74", "H107": "H99 0.74"}, "bader_charges_e": {"H99": 0.0, "H107": 0.0}, "homo_lumo_gap_eV": {"r²SCAN+rVV10": 10.91, "HSE06-D3(BJ)": 11.48}}, {"state": "the products together on the surface", "bonded_neighbours_Å": {"O72": "Hf55 1.99, Hf74 1.99", "H99": "H107 0.75", "B106": "O77 1.35, O108 1.36, O115 1.40", "H107": "H99 0.75"}, "bader_charges_e": {"O72": -1.31, "H99": 0.04, "B106": 2.4, "H107": -0.04}, "gap_eV": {"r²SCAN+rVV10": 4.3, "HSE06-D3(BJ)": 5.28}, "dipole_e_Å": 0.73}, {"state": "the product without its by-product", "bonded_neighbours_Å": {"O72": "Hf55 1.98, Hf74 1.99", "B106": "O77 1.35, O108 1.36, O115 1.40"}, "bader_charges_e": {"O72": -1.31, "B106": 2.4}, "gap_eV": {"r²SCAN+rVV10": 4.3, "HSE06-D3(BJ)": 5.22}, "dipole_e_Å": 0.75}], "vibrations_at_its_top": {"method": "r²SCAN+rVV10, harmonic, with imaginary wavenumbers written as negative", "moving_atoms": "C6H16BO5", "zero_point_energy_less_the_reactants_eV": -0.11, "wavenumbers_per_cm": [3731, 3150, 3128, 3124, 3113, 3107, 3102, 3101, 3084, 3033, 3030, 3024, 3021, 2515, 2259, 1631, 1511, 1497, 1495, 1486, 1475, 1473, 1462, 1458, 1406, 1395, 1385, 1382, 1379, 1296, 1268, 1256, 1229, 1190, 1180, 1150, 1146, 1066, 1053, 1017, 1001, 983, 962, 948, 935, 926, 915, 863, 844, 792, 765, 688, 650, 592, 577, 542, 530, 508, 476, 457, 422, 398, 392, 387, 369, 362, 330, 319, 302, 290, 275, 260, 250, 245, 232, 194, 169, 127, 114, 102, 61, 53, 34, -740]}, "positions_Å": {"saddle 1": "Hf55 4.23 4.74 16.86; O72 5.04 2.93 17.39; Hf73 7.88 0.23 15.23; Hf74 4.83 1.45 15.98; O77 6.38 0.08 16.81; H99 5.92 2.21 18.17; B106 7.19 0.45 17.88; H107 6.44 1.61 18.59; O108 7.49 -0.39 18.96; C109 8.91 -0.30 19.24; C110 9.11 -0.27 20.75; C111 9.57 -1.53 18.64; C112 9.35 1.02 18.52; C113 10.77 1.02 18.00; C114 9.11 2.28 19.34; O115 8.41 1.06 17.40; H116 10.16 -0.13 20.99; H117 8.79 -1.22 21.17; H118 8.52 0.52 21.21; H119 9.10 -2.43 19.07; H120 9.43 -1.56 17.56; H121 10.64 -1.57 18.85; H122 11.46 0.96 18.85; H123 10.97 0.21 17.31; H124 10.97 1.97 17.49; H125 8.11 2.29 19.78; H126 9.84 2.36 20.14; H127 9.21 3.15 18.69", "the product without its by-product": "Hf55 4.23 4.78 16.91; O72 5.00 3.00 17.31; Hf73 7.90 0.21 15.18; Hf74 4.82 1.52 16.00; O77 6.42 -0.04 16.87; B106 7.21 0.55 17.79; O108 7.10 0.70 19.14; C109 8.38 1.24 19.60; C110 8.11 2.17 20.77; C111 9.23 0.06 20.03; C112 8.95 1.96 18.33; C113 10.46 1.96 18.19; C114 8.37 3.35 18.11; O115 8.39 1.11 17.28; H116 9.03 2.67 21.07; H117 7.74 1.60 21.61; H118 7.37 2.92 20.50; H119 8.69 -0.51 20.78; H120 9.45 -0.60 19.18; H121 10.18 0.38 20.46; H122 10.92 2.49 19.02; H123 10.86 0.95 18.12; H124 10.73 2.48 17.27; H125 7.28 3.34 18.18; H126 8.79 4.06 18.82; H127 8.62 3.68 17.09"}, "notes_on_the_results": {"doubts": ["By the path's start, O77–H105 parted too. The energies include that."]}}, {"sort": "scission of its B–H bond", "equation": "HBpin → B(pin)* + H*", "reacting_bonds": {"where_the_path's_search_began": "with the molecule's B brought to an OH bonded to one Hf, and its H to a Hf atom bonded to six O, across the bond between those", "bonds_to_form": ["B106–O100", "H107–Hf71"], "bonds_to_break": ["B106–H107"], "bonds_free_to_break_or_stay": ["O100–Hf71"]}, "outcome": "One saddle was found on the path.", "doubts": ["Some of these results are doubtful; see the notes after them."], "values": [{"quantity": "barrier, from the bound molecule to the highest saddle", "eV": {"r²SCAN+rVV10": 1.31, "HSE06-D3(BJ)": 1.38, "optB88-vdW": 1.27, "rev-vdW-DF2": 1.27, "ωB97M-V": 1.31}, "agreement": "The slab's 5 methods with dispersion span 0.11 eV, or 8% of r²SCAN+rVV10's value."}, {"quantity": "energy of the highest saddle, from the reactants apart", "eV": {"r²SCAN+rVV10": -0.27, "HSE06-D3(BJ)": -0.32, "optB88-vdW": -0.19, "rev-vdW-DF2": -0.01, "ωB97M-V": -0.28}, "agreement": "The slab's 5 methods with dispersion agree on the sign, and span 0.31 eV, or 115% of r²SCAN+rVV10's value."}, {"quantity": "reaction energy with all the products on the surface, from the reactants apart", "eV": {"r²SCAN+rVV10": -0.28, "HSE06-D3(BJ)": -0.32, "optB88-vdW": -0.22, "rev-vdW-DF2": -0.02, "ωB97M-V": -0.29}, "agreement": "The slab's 5 methods with dispersion agree on the sign, and span 0.30 eV, or 107% of r²SCAN+rVV10's value."}], "states": [{"state": "the saddle", "is": "a saddle", "energy_eV": -0.27, "lengths_Å": {"B106–O100": 1.39, "H107–Hf71": 1.95, "B106–H107": 2.21, "O100–Hf71": 2.4}, "angles_deg": {"H107–B106–O100": 80, "Hf71–O100–B106": 98, "B106–H107–Hf71": 90, "O100–Hf71–H107": 66}, "imaginary_wavenumber_per_cm": 114, "bonded_neighbours_Å": {"Hf71": "H107 1.95, O80 2.04, O70 2.10, O56 2.15, O61 2.18, O67 2.18, O100 2.40", "O100": "H101 1.02, B106 1.39, Hf71 2.40", "B106": "O108 1.37, O115 1.38, O100 1.39", "H107": "Hf71 1.95"}, "bader_charges_e": {"Hf71": 2.66, "O100": -1.49, "B106": 2.39, "H107": -0.59, "sum over the atoms from the gas": 0.17}, "gap_eV": {"r²SCAN+rVV10": 4.02, "HSE06-D3(BJ)": 4.71}, "dipole_e_Å": 0.71}, {"state": "the path's end", "is": "a minimum", "energy_eV": -0.28, "lengths_Å": {"B106–O100": 1.38, "H107–Hf71": 1.94, "B106–H107": 2.61, "O100–Hf71": 2.37}, "bonded_neighbours_Å": {"Hf71": "H107 1.94, O80 2.04, O70 2.09, O56 2.16, O61 2.17, O67 2.20, O100 2.37", "O100": "H101 1.04, B106 1.38, Hf71 2.37", "B106": "O108 1.36, O115 1.37, O100 1.38", "H107": "Hf71 1.94"}, "bader_charges_e": {"Hf71": 2.65, "O100": -1.49, "B106": 2.41, "H107": -0.61, "sum over the atoms from the gas": 0.19}, "gap_eV": {"r²SCAN+rVV10": 3.85, "HSE06-D3(BJ)": 4.51}, "dipole_e_Å": 0.75, "other_bonds_since_the_reactants": "O51–Hf55 parted"}], "notes_on_the_results": {"doubts": ["Its product is only a shoulder just past the saddle, and no settled form of it was found."]}}], "rates": {"about": "Rates are by transition-state theory, from each named method's energies on r²SCAN+rVV10's structures, with a value for each temperature. The spread is the range of the methods' logarithms. rev-vdW-DF2 and optB88-vdW are close kin, so their agreement shows little. Gases are ideal, with their translation, rigid rotation, symmetry number and spin. Calculated vibrations are r²SCAN+rVV10's harmonic ones, of the whole molecule and of the surface's light atoms that it engages. A small imaginary one counts as real, and any under 50 cm⁻¹ is raised to that. Estimated vibrations come from a rule of ours, which turns a gas's rigid motions into soft vibrations and is fitted to calculated ones, so their prefactors are only typical ones. On 919 calculated states, most of them outside that fit, it misses the free energy's thermal part by 12% on average (about 13-fold in a rate at 280 °C), and by far more with bulky ligands, so it's shifted to match a like calculated state where there is one. Every site is taken to cover 0.2 nm², to match the calculated one, to ignore its neighbours and to trap each molecule that strikes it while it's empty. Desorption follows from that by detailed balance. “At once” marks a constant over kT/h, about 10¹³ s⁻¹, where this theory fails and no spread is given. A reaction's rate is how fast an unreacted site is converted for good, if that were its only reaction. A product can fall back until its by-product leaves, or until a further step uses it up, which is assumed to take a second. Only the time that a site spends unreacted is counted, so a rate can exceed that step's. The rate includes the wait for a molecule, so it can't exceed the collisions, and methods that all reach that limit may still differ on the barrier. Tunnelling, other conformers and a weakly bound molecule's free gliding are left out, so the spread isn't the whole error. These are single steps on an ideal face, and not rates of growth.", "celsius": [150, 250, 350, 450], "gas_pressure_Pa": 10, "log10_collisions_with_a_site_per_second": [4.4, 4.3, 4.3, 4.2], "the_whole_molecule": {"vibrations": "calculated", "entropy_of_adsorption_J_per_mol_K_at_250_C_and_1_bar": -208, "desorption": {"log10_prefactor_per_second_at_250_C": 18.9, "arrhenius_activation_energy_eV_at_250_C": {"r²SCAN+rVV10": 1.52, "rev-vdW-DF2": 1.21, "optB88-vdW": 1.4, "HSE06-D3(BJ)": 1.63, "ωB97M-V": 1.52}, "log10_rate_constant_per_second": {"r²SCAN+rVV10": [0.9, 4.3, 6.7, 8.3], "rev-vdW-DF2": [4.5, 7.3, 9.1, 10.5], "optB88-vdW": [2.3, 5.5, 7.7, 9.2], "HSE06-D3(BJ)": [-0.5, 3.2, 5.7, 7.5], "ωB97M-V": [0.9, 4.3, 6.7, 8.3], "spread": [5.0, 4.1, 3.4, 3.0]}}, "log10_share_of_sites_taken_if_it_did_not_react": {"r²SCAN+rVV10": [0.0, -0.3, -2.4, -4.1], "rev-vdW-DF2": [-0.4, -3.0, -4.9, -6.2], "optB88-vdW": [0.0, -1.2, -3.4, -4.9], "HSE06-D3(BJ)": [0.0, 0.0, -1.5, -3.3], "ωB97M-V": [0.0, -0.3, -2.4, -4.1], "spread": [0.4, 3.0, 3.4, 2.9]}}, "reactions": [{"equation": "O–H* + HBpin → O–B(pin)* + H₂", "vibrations": "calculated", "over_its_transition_state_from_the_bound_molecule": {"log10_prefactor_per_second_at_250_C": 13.2, "arrhenius_activation_energy_eV_at_250_C": {"r²SCAN+rVV10": 0.85, "rev-vdW-DF2": 0.76, "optB88-vdW": 0.77, "HSE06-D3(BJ)": 0.95, "ωB97M-V": 1.09}, "log10_rate_constant_per_second": {"r²SCAN+rVV10": [3.1, 5.0, 6.3, 7.3], "rev-vdW-DF2": [4.2, 5.9, 7.1, 7.9], "optB88-vdW": [4.1, 5.8, 7.0, 7.9], "HSE06-D3(BJ)": [1.9, 4.0, 5.5, 6.6], "ωB97M-V": [0.3, 2.7, 4.4, 5.6], "spread": [3.9, 3.2, 2.7, 2.3]}}, "log10_reverse_rate_constant_per_second": {"r²SCAN+rVV10": [1.1, 2.8, 3.9, 4.7], "rev-vdW-DF2": [0.4, 2.2, 3.5, 4.3], "optB88-vdW": [-0.4, 1.5, 2.9, 3.8], "HSE06-D3(BJ)": [0.9, 2.6, 3.8, 4.6], "ωB97M-V": [-1.2, 0.9, 2.4, 3.4], "spread": [2.3, 1.9, 1.5, 1.3]}, "desorption_of_its_by_product": {"log10_rate_constant_per_second": {"r²SCAN+rVV10": ["at once", "at once", 13.0, 13.0], "rev-vdW-DF2": ["at once", "at once", 13.1, 13.1], "optB88-vdW": [12.9, 12.9, 12.9, 12.9], "HSE06-D3(BJ)": [12.9, 12.9, 12.9, 12.9], "ωB97M-V": ["at once", 13.0, 13.0, 12.9], "spread": [null, null, 0.2, 0.2]}}, "log10_chance_that_a_colliding_molecule_reacts_before_it_leaves": {"r²SCAN+rVV10": [0.0, -0.1, -0.5, -1.1], "rev-vdW-DF2": [-0.5, -1.4, -2.1, -2.5], "optB88-vdW": [0.0, -0.2, -0.7, -1.3], "HSE06-D3(BJ)": [0.0, -0.1, -0.4, -1.0], "ωB97M-V": [-0.7, -1.6, -2.3, -2.7], "spread": [0.7, 1.5, 1.9, 1.7]}, "log10_rate_per_site_per_second_if_it_were_the_only_reaction": {"r²SCAN+rVV10": [3.0, 4.2, 3.8, 3.1], "rev-vdW-DF2": [3.7, 2.9, 2.2, 1.7], "optB88-vdW": [3.9, 4.1, 3.5, 2.9], "HSE06-D3(BJ)": [1.9, 3.8, 3.8, 3.2], "ωB97M-V": [0.3, 2.4, 2.0, 1.5], "spread": [3.6, 1.8, 1.8, 1.7]}}, {"equation": "HBpin → B(pin)* + H*", "note": "By r²SCAN+rVV10 at 150 °C its product mostly falls back, so its rate rests on the assumed further step, and would be higher if that is quicker.", "vibrations": "calculated and estimated", "over_its_transition_state_from_the_bound_molecule": {"log10_prefactor_per_second_at_250_C": 13.2, "log10_rate_constant_per_second": {"r²SCAN+rVV10": [-1.6, 1.3, 3.2, 4.6], "rev-vdW-DF2": [-1.0, 1.7, 3.5, 4.9], "optB88-vdW": [-1.0, 1.7, 3.5, 4.9], "HSE06-D3(BJ)": [-2.4, 0.6, 2.6, 4.1], "ωB97M-V": [-1.5, 1.3, 3.2, 4.6], "spread": [1.4, 1.1, 0.9, 0.8]}}, "log10_rate_per_site_per_second_if_it_were_the_only_reaction": {"r²SCAN+rVV10": [-14.1, -11.7, -11.9, -12.3], "rev-vdW-DF2": [-13.9, -13.9, -14.0, -14.1], "optB88-vdW": [-13.4, -12.0, -12.4, -12.7], "HSE06-D3(BJ)": [-15.0, -12.1, -11.6, -12.0], "ωB97M-V": [-14.0, -11.6, -11.9, -12.2], "spread": [1.6, 2.3, 2.4, 2.1]}}]}, "notes_on_the_results": {"doubts": ["One of the face's protons moved to, or well towards, another atom under the bound molecule. The binding includes that, and no barrier to it was searched for."]}, "run_times": ["placing of the adsorbate's starts, by geometry alone: 4 s on 4 vCPUs (Intel Xeon).", "relaxations with a learned potential, and not DFT, 2 runs (127 atoms): 2 to 45 s each on one shared H100.", "anneals by molecular dynamics, and relaxations with a learned potential, and not DFT, 3 runs (125 to 127 atoms): 36 to 84 s each on one shared H100.", "search for poses with the learned potential PET-MAD-S 1.6.0 and D3 (127 atoms): 1,159 s on 16 vCPUs (Intel Xeon).", "r²SCAN+rVV10 relaxation, with the learned potential PET-MAD choosing the steps, 14 runs (105 to 127 atoms): 46 to 372 s each on 16 vCPUs (AMD EPYC).", "r²SCAN+rVV10 single point, with a search for lower electronic states, 18 runs (105 to 127 atoms): 83 to 156 s each on 16 vCPUs (AMD EPYC).", "r²SCAN+rVV10 relaxation of a molecule in the DFT code, with the learned potential PET-MAD choosing the steps, 2 runs (2 to 22 atoms): 18 to 32 s each on 8 vCPUs (AMD EPYC).", "r²SCAN+rVV10 single point of a molecule in the DFT code, with a search for lower electronic states, 2 runs (2 to 22 atoms): 22 to 33 s each on 8 vCPUs (AMD EPYC).", "search for the step's paths with the learned potential PET-MAD and D3(BJ), 2 runs (127 atoms): 6,250 to 9,019 s each on 16 vCPUs (AMD EPYC).", "first guesses at the step's saddles with the learned potential PET-MAD and D3(BJ), 2 runs (127 atoms): 345 to 363 s each on 16 vCPUs (Intel Xeon).", "searches for saddles and their ends with a learned potential, and not DFT, 6 runs (127 atoms): 42 to 400 s each on one shared H100.", "turning groups about their bonds, with no energies, 2 runs: 2 to 3 s each on 4 vCPUs (AMD EPYC).", "checks of the proposed structures with the learned potential PET-MAD and D3(BJ), 2 runs (127 atoms): 256 to 931 s each on 8 vCPUs (AMD EPYC).", "r²SCAN+rVV10 search for saddles and their ends in the DFT code, with the learned potential PET-MAD choosing the steps, 2 runs (127 atoms): 922 to 1,478 s each on 16 vCPUs (AMD EPYC).", "rev-vdW-DF2 single point of a molecule in the DFT code, with a search for lower electronic states, 2 runs (2 to 22 atoms): 14 to 24 s each on 8 vCPUs (AMD EPYC).", "optB88-vdW single point of a molecule in the DFT code, with a search for lower electronic states, 2 runs (2 to 22 atoms): 14 to 23 s each on 8 vCPUs (AMD EPYC).", "HSE06-D3(BJ) single point of a molecule in the DFT code, with a search for lower electronic states (22 atoms): 18 s on one H200.", "ωB97M-V single point of a molecule in the DFT code, with a search for lower electronic states (22 atoms): 22 s on one H200.", "HSE06-D3(BJ) single point of a molecule in the DFT code, with a search for lower electronic states (2 atoms): 13 s on 8 vCPUs (AMD EPYC).", "ωB97M-V single point of a molecule in the DFT code, with a search for lower electronic states (2 atoms): 34 s on 8 vCPUs (AMD EPYC).", "rev-vdW-DF2 single point, with a search for lower electronic states, 4 runs (105 to 127 atoms): 45 to 75 s each on 16 vCPUs (AMD EPYC).", "optB88-vdW single point, with a search for lower electronic states, 4 runs (105 to 127 atoms): 53 to 187 s each on 16 vCPUs (AMD EPYC, Intel Xeon).", "HSE06-D3(BJ) single point, with a search for lower electronic states, 2 runs (105 to 127 atoms): 22 to 24 s each on one H200.", "ωB97M-V single point, with a search for lower electronic states, 2 runs (105 to 127 atoms): 43 to 48 s each on one H200.", "rev-vdW-DF2 single points on 5 structures in the DFT code, with a search for lower electronic states (127 atoms): 269 s on 16 vCPUs (AMD EPYC).", "optB88-vdW single points on 5 structures in the DFT code, with a search for lower electronic states (127 atoms): 283 s on 16 vCPUs (AMD EPYC).", "HSE06-D3(BJ) single points on 5 structures in the DFT code, with a search for lower electronic states (127 atoms): 96 s on one H200.", "ωB97M-V single points on 5 structures in the DFT code, with a search for lower electronic states (127 atoms): 215 s on one H200.", "rev-vdW-DF2 single points on 3 structures in the DFT code, with a search for lower electronic states (127 atoms): 176 s on 16 vCPUs (AMD EPYC).", "optB88-vdW single points on 3 structures in the DFT code, with a search for lower electronic states (127 atoms): 220 s on 16 vCPUs (AMD EPYC).", "HSE06-D3(BJ) single points on 3 structures in the DFT code, with a search for lower electronic states (127 atoms): 63 s on one H200.", "ωB97M-V single points on 3 structures in the DFT code, with a search for lower electronic states (127 atoms): 122 s on one H200.", "r²SCAN+rVV10 force constants by finite differences in the DFT code, 14 runs (105 to 127 atoms): 341 to 2,171 s each on 16 vCPUs (AMD EPYC, Intel Xeon).", "r²SCAN+rVV10 force constants by finite differences in the DFT code, 2 runs (2 to 22 atoms): 31 to 906 s each on 8 vCPUs (AMD EPYC).", "HSE06-D3(BJ) single point, with a search for lower electronic states, 2 runs (125 to 127 atoms): 475 to 502 s each on 16 vCPUs (AMD EPYC).", "ωB97M-V single point, with a search for lower electronic states, 2 runs (125 to 127 atoms): 1,451 to 1,494 s each on 16 vCPUs (AMD EPYC)."]}